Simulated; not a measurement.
{"formula": "K3Lu(PO4)2", "space_group": "P-3", "property": "effective masses", "method": {"name": "r²SCAN without spin–orbit coupling or phonons, as the bare bands' conductivity masses, averaged over each edge's carriers at 300 K", "program": "The DFT code and BoltzTraP2 26.3.1", "known_error": "We have no test on bands as narrow as its holes', whose masses depend strongly on the functional, and whose real carriers often hop as small polarons, while in our tests the electrons' masses of 12 semiconductors were 8% off HSE06's."}, "notes": ["A carrier's mass is the harmonic mean over directions.", "The distance to the next band is the least at one k-point, among the states within 0.1 eV of the edge.", "r²SCAN puts lutetium's filled 4f level too high, so it may form the valence top here or mix into it, where a real crystal's doesn't.", "Coordinates of k are in the reciprocal axes of the conventional cell.", "The remaining notes are on the crystal's structure and ground state.", "The gap in r²SCAN is typically 20 to 30% too narrow, by our tests."], "caution": "Some of these results are doubtful; see the notes after them.", "structure": {"cell": {"a": 9.627, "c": 7.666}, "sites": [["K", "1a", 0, 0, 0], ["K", "2d", "1/3", "2/3", 0.0094], ["K", "6g", 0.0016, 0.3345, 0.2516], ["Lu", "1b", 0, 0, 0.5], ["Lu", "2d", "1/3", "2/3", 0.535], ["P", "6g", 0.0128, 0.6723, 0.2662], ["O", "6g", 0.0085, 0.1867, 0.6693], ["O", "6g", 0.0719, 0.7021, 0.0796], ["O", "6g", 0.1396, 0.6624, 0.3835], ["O", "6g", 0.1498, 0.4853, 0.713]], "relaxed_in": "r²SCAN", "starting_structure": "a measured one from the Crystallography Open Database"}, "values": {"electron_mass_mₑ": 0.5, "electron_masses_by_direction_mₑ": {"in the ab plane": 0.49, "along c": 0.51}, "electron_density_of_states_mass_mₑ": 0.49, "effective_density_of_conduction_states_at_300_K_per_cm3": 8.7e+18, "conduction_bottom_at": "Γ", "distance_to_the_next_conduction_band_eV": 0.83, "hole_mass_mₑ": 19, "hole_masses_by_direction_mₑ": {"in the ab plane": 26, "along c": 12}, "hole_density_of_states_mass_mₑ": 25, "effective_density_of_valence_states_at_300_K_per_cm3": 3.2e+21, "valence_top_at": "near k = (0.13, 0.3, 0)", "distance_to_the_next_valence_band_eV": 0.0}, "ground_state": {"method": "r²SCAN", "program": "dft", "energy_above_hull_meV_per_atom": 0, "magnetic_order": "none"}, "notes_on_the_results": {"notes": ["The valence band comes within 0.02 eV of its top at Γ too.", "HSE06 puts the valence top at A, so the holes' masses may differ from these."]}, "run_times": {"this_property": ["r²SCAN single point with band energies, 5 runs (42 atoms, 18 k-points): from 11 s (bands at 20 k-points) to 4.2 min (bands at 320 k-points) on 16 vCPUs, summing to 9.4 min.", "r²SCAN single point with band energies (42 atoms, 18 k-points, bands at 1 k-point): 33 s on 4 vCPUs (Intel Xeon).", "BoltzTraP2, band interpolation and Boltzmann transport (42 atoms, 15 bands, 260 irreducible k-points): 5 s on 4 vCPUs (AMD EPYC).", "Together these used 2.6 vCPU-hours."]}}